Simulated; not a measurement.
{"material": "amorphous Ti₀.₉Zr₀.₁O₂ on GaN", "family": "amorphous insulators on GaN and silicon carbide", "design": {"channel": "GaN", "host": "Ti", "guest": "Zr", "share": 0.1, "nitrogen": 0}, "what": "one cell of amorphous Ti₀.₉Zr₀.₁O₂", "formula": "Ti31Zr3O68", "method": "Quenched from the melt with the learned potential PET-MAD, which also gave the vibrations, and relaxed with its cell in r²SCAN (our DFT code). The gap with vibrations is from one snapshot, so its difference from the gap at rest is noisy. A gap is at Γ. It passes over one filled level for every 20 anions, and up to as many empty ones that are spread over fewer than ten atoms. Our DFT code is version 0.2.0, and VASP is version 6.6.1, in our patched build r10. PET-MAD gives forces in two ways, as the gradient of its energy and by a quicker direct prediction, which needn't agree with it. This cell was quenched with the gradient, and the glasses in the method's own check against measurements with the direct forces. The optical permittivity is from r²SCAN in VASP.", "check_against_measurements": {"summary": "Barriers for holes were compared with 18 photoemission values from three groups, mostly of simple oxides on GaN. A change of insulator within one group's values was 0.63 eV off, against 1.03 eV for predicting no change, but among the metal oxides alone it was hardly better than predicting no change. Barriers for electrons failed the same check (1.6 eV off, no better than no change), and oxynitrides, the interface's own dipole and the other properties are unchecked.", "properties": {"barrier for holes": {"bar": "missed, with an error in a change of 0.63 eV, where 0.5 was allowed and predicting no change gives 1.03", "least_change_taken_as_resolved": "0.65 eV"}}, "failed": {"barrier for electrons": "an error in a change of 1.63 eV, against a bar of 0.50 and 1.60 for predicting no change"}}, "known_limit": "Against 12 measured cases on GaN and SiC, ten of this method's conduction edges were within about 0.8 eV, as often high as low. MgO's was about 3 eV too low, and that of an oxide of Al and Ti 1.5 eV too high. So a change in the barrier for electrons between insulators was no better than predicting none.", "caveats": ["By our own rule, a cell is partly crystallised if its cations' strongest Bragg peak is over half a perfect crystal's. Glassy ones have 0.15 to 0.4 of it, and some lie between.", "The hybrid's gaps of these glasses can miss those of real films by about 2 eV either way. Silica's is 9.9 eV against a measured 8.9 (Afanas'ev and Stesmans, 2000), and MgO's barriers on GaN are 2.3 eV for holes and 0.1 for electrons, against a measured 1.2 and 2.8 (Supardan and colleagues, 2019)."], "quench_ps": 14.4, "partly_crystallised": false, "density_g_cm3": 3.285, "optical_permittivity_zz": 4.476, "gap_ev": {"r2scan": 3.469, "hse06": 4.658, "dielectric_dependent_pbe0": 5.169, "dielectric_dependent_pbe0_with_vibrations": 4.969}, "cations": {"Ti": {"anions_around": 5.226, "median_bond_angstrom": 1.91}, "Zr": {"anions_around": 6.667, "median_bond_angstrom": 2.135}}, "largest_force_left_ev_angstrom": 0.052, "structure_from_learned_potential": {"lattice_angstrom": [[11.315, 0.0, 0.0], [0.0, 11.315, 0.0], [0.0, 0.0, 11.315]], "sites_fractional": [["O", 0.6961, 0.2572, 0.1494], ["Ti", 0.8898, 0.3005, 0.7588], ["Ti", 0.3999, 0.1757, 0.7115], ["O", 0.541, 0.902, 0.4323], ["Ti", 0.6408, 0.6492, 0.2532], ["O", 0.1048, 0.7653, 0.3493], ["O", 0.8157, 0.5158, 0.9374], ["Ti", 0.6107, 0.4385, 0.4159], ["O", 0.2658, 0.2376, 0.6128], ["O", 0.9057, 0.4588, 0.7169], ["Ti", 0.7108, 0.9216, 0.3541], ["O", 0.5002, 0.7255, 0.9417], ["O", 0.5847, 0.5582, 0.7966], ["O", 0.1165, 0.8139, 0.7891], ["O", 0.3392, 0.8311, 0.7695], ["Ti", 0.7657, 0.8836, 0.846], ["O", 0.0985, 0.5595, 0.7595], ["O", 0.1068, 0.3097, 0.2133], ["Ti", 0.9863, 0.063, 0.3637], ["O", 0.2498, 0.1186, 0.0972], ["O", 0.2568, 0.3862, 0.3837], ["Ti", 0.9882, 0.8155, 0.2581], ["O", 0.6847, 0.2987, 0.3881], ["O", 0.17, 0.0219, 0.6719], ["O", 0.0908, 0.4129, 0.5341], ["O", 0.9696, 0.0465, 0.5364], ["O", 0.0966, 0.1861, 0.4292], ["O", 0.3231, 0.9125, 0.2745], ["O", 0.674, 0.998, 0.9461], ["O", 0.5229, 0.1423, 0.0861], ["Ti", 0.4755, 0.7066, 0.7846], ["Ti", 0.839, 0.0067, 0.6277], ["Ti", 0.6732, 0.0927, 0.0838], ["O", 0.7066, 0.7664, 0.3393], ["O", 0.5258, 0.5839, 0.3503], ["O", 0.7343, 0.5147, 0.3133], ["O", 0.6686, 0.6334, 0.0972], ["Ti", 0.2288, 0.9462, 0.8027], ["O", 0.3142, 0.6341, 0.3273], ["Ti", 0.4289, 0.8058, 0.0654], ["O", 0.4581, 0.0574, 0.6225], ["O", 0.5291, 0.1769, 0.8183], ["O", 0.0848, 0.9905, 0.2657], ["O", 0.3973, 0.9599, 0.0315], ["O", 0.0274, 0.2403, 0.6935], ["Ti", 0.011, 0.5255, 0.6063], ["Ti", 0.7905, 0.3581, 0.0161], ["O", 0.8825, 0.9208, 0.3442], ["O", 0.7234, 0.7365, 0.8729], ["Ti", 0.9878, 0.5275, 0.8838], ["Ti", 0.3755, 0.4786, 0.3003], ["O", 0.7534, 0.1942, 0.9605], ["Ti", 0.5934, 0.4183, 0.7104], ["Zr", 0.4098, 0.7991, 0.36], ["O", 0.3588, 0.6072, 0.7666], ["Ti", 0.1153, 0.1533, 0.5987], ["O", 0.3154, 0.1036, 0.8369], ["O", 0.4492, 0.345, 0.6756], ["Ti", 0.089, 0.3429, 0.3709], ["Zr", 0.2178, 0.691, 0.6995], ["O", 0.0534, 0.8333, 0.1081], ["O", 0.5078, 0.7636, 0.2072], ["O", 0.8806, 0.155, 0.2875], ["O", 0.6721, 0.9893, 0.7287], ["Ti", 0.6761, 0.5948, 0.9434], ["Ti", 0.1326, 0.454, 0.1524], ["O", 0.2825, 0.5419, 0.5646], ["O", 0.2891, 0.4732, 0.1637], ["Ti", 0.1954, 0.6669, 0.4376], ["O", 0.9028, 0.6821, 0.2441], ["Ti", 0.0309, 0.8306, 0.9409], ["Ti", 0.8043, 0.296, 0.2792], ["O", 0.9053, 0.579, 0.4865], ["Ti", 0.3689, 0.1313, 0.0009], ["Ti", 0.3185, 0.3929, 0.5451], ["Ti", 0.569, 0.9395, 0.5949], ["O", 0.9214, 0.3718, 0.3723], ["O", 0.0822, 0.482, 0.0024], ["O", 0.6864, 0.9975, 0.2143], ["O", 0.863, 0.8762, 0.7085], ["Ti", 0.6816, 0.1382, 0.8225], ["O", 0.6285, 0.4181, 0.9973], ["O", 0.7092, 0.3148, 0.7601], ["Ti", 0.9034, 0.5446, 0.3362], ["O", 0.2926, 0.7697, 0.5122], ["O", 0.0733, 0.5202, 0.2961], ["O", 0.4534, 0.398, 0.4487], ["O", 0.3976, 0.2951, 0.0065], ["Ti", 0.5316, 0.3205, 0.0893], ["O", 0.0912, 0.6685, 0.5683], ["O", 0.1574, 0.9536, 0.9498], ["O", 0.6456, 0.4683, 0.5699], ["O", 0.8674, 0.394, 0.1484], ["O", 0.5442, 0.7979, 0.6599], ["O", 0.9253, 0.3299, 0.9077], ["O", 0.8967, 0.9138, 0.935], ["Zr", 0.2134, 0.9441, 0.1333], ["O", 0.2813, 0.7717, 0.0822], ["O", 0.5018, 0.398, 0.2239], ["O", 0.7222, 0.9881, 0.5112], ["O", 0.8303, 0.1374, 0.729], ["O", 0.978, 0.6797, 0.925]]}, "structure_after_r2scan": {"lattice_angstrom": [[11.48, 0.138, 0.019], [0.138, 10.994, 0.199], [0.019, 0.199, 11.401]], "sites_fractional": [["O", 0.6953, 0.2526, 0.15], ["Ti", 0.8877, 0.3002, 0.7585], ["Ti", 0.3994, 0.1779, 0.7098], ["O", 0.5453, 0.9122, 0.431], ["Ti", 0.6462, 0.6521, 0.2496], ["O", 0.1038, 0.7547, 0.3499], ["O", 0.8103, 0.5145, 0.9347], ["Ti", 0.6075, 0.4344, 0.4148], ["O", 0.2638, 0.2404, 0.6108], ["O", 0.9064, 0.4629, 0.7151], ["Ti", 0.7182, 0.9199, 0.3595], ["O", 0.4994, 0.7064, 0.9445], ["O", 0.5868, 0.5571, 0.7913], ["O", 0.1186, 0.8112, 0.8009], ["O", 0.3381, 0.8248, 0.7781], ["Ti", 0.7689, 0.8833, 0.8485], ["O", 0.0967, 0.5505, 0.7655], ["O", 0.1156, 0.3036, 0.2179], ["Ti", 0.9888, 0.0601, 0.368], ["O", 0.2528, 0.1223, 0.089], ["O", 0.2539, 0.3951, 0.3849], ["Ti", 0.9911, 0.8143, 0.2606], ["O", 0.681, 0.2913, 0.3867], ["O", 0.1733, 0.018, 0.6724], ["O", 0.0886, 0.4202, 0.5321], ["O", 0.9712, 0.0447, 0.5406], ["O", 0.0967, 0.1839, 0.4309], ["O", 0.3261, 0.9307, 0.2673], ["O", 0.6735, 0.9947, 0.9459], ["O", 0.5216, 0.1374, 0.0859], ["Ti", 0.4702, 0.7029, 0.7855], ["Ti", 0.8411, 0.0056, 0.6291], ["Ti", 0.6727, 0.0889, 0.0834], ["O", 0.7055, 0.7615, 0.3492], ["O", 0.5301, 0.5767, 0.3344], ["O", 0.7381, 0.5094, 0.3144], ["O", 0.6753, 0.6373, 0.0964], ["Ti", 0.2284, 0.9452, 0.8082], ["O", 0.3238, 0.6436, 0.3346], ["Ti", 0.4308, 0.8011, 0.0615], ["O", 0.4603, 0.0603, 0.6215], ["O", 0.5279, 0.18, 0.8154], ["O", 0.0816, 0.9896, 0.2619], ["O", 0.4002, 0.9572, 0.0169], ["O", 0.0251, 0.2368, 0.6947], ["Ti", 0.0101, 0.5351, 0.6035], ["Ti", 0.7875, 0.3542, 0.0154], ["O", 0.8879, 0.9154, 0.3541], ["O", 0.7173, 0.7366, 0.8696], ["Ti", 0.9798, 0.523, 0.8852], ["Ti", 0.3735, 0.4821, 0.2964], ["O", 0.7481, 0.1923, 0.9594], ["Ti", 0.5892, 0.4182, 0.7079], ["Zr", 0.4166, 0.8158, 0.3543], ["O", 0.3614, 0.5955, 0.7703], ["Ti", 0.1143, 0.1536, 0.5988], ["O", 0.3154, 0.1054, 0.8345], ["O", 0.4446, 0.3483, 0.6707], ["Ti", 0.0887, 0.3477, 0.3692], ["Zr", 0.2115, 0.6781, 0.7179], ["O", 0.0575, 0.8279, 0.11], ["O", 0.5134, 0.7726, 0.2034], ["O", 0.8804, 0.1532, 0.2941], ["O", 0.6722, 0.9867, 0.7297], ["Ti", 0.6678, 0.5936, 0.945], ["Ti", 0.1331, 0.4514, 0.1487], ["O", 0.2844, 0.5513, 0.5672], ["O", 0.2847, 0.4851, 0.1639], ["Ti", 0.2129, 0.681, 0.4503], ["O", 0.8961, 0.6875, 0.2408], ["Ti", 0.0283, 0.8318, 0.9472], ["Ti", 0.8019, 0.2985, 0.2796], ["O", 0.9089, 0.5897, 0.484], ["Ti", 0.3714, 0.1341, 0.995], ["Ti", 0.3182, 0.3951, 0.543], ["Ti", 0.5718, 0.9401, 0.5936], ["O", 0.9211, 0.3692, 0.3718], ["O", 0.0765, 0.473, 0.0014], ["O", 0.6965, 0.9916, 0.2146], ["O", 0.8678, 0.8721, 0.7143], ["Ti", 0.679, 0.1364, 0.8215], ["O", 0.6256, 0.421, 0.9989], ["O", 0.7092, 0.3169, 0.7602], ["Ti", 0.9016, 0.5477, 0.3363], ["O", 0.3008, 0.7967, 0.4997], ["O", 0.0634, 0.5157, 0.283], ["O", 0.4501, 0.3981, 0.4462], ["O", 0.401, 0.3017, 0.9988], ["Ti", 0.5288, 0.3181, 0.0883], ["O", 0.1001, 0.6789, 0.5767], ["O", 0.1531, 0.9582, 0.9512], ["O", 0.6401, 0.4673, 0.5657], ["O", 0.8647, 0.3883, 0.1448], ["O", 0.5397, 0.7956, 0.6585], ["O", 0.9218, 0.3251, 0.9066], ["O", 0.8957, 0.9182, 0.94], ["Zr", 0.2117, 0.9448, 0.131], ["O", 0.2857, 0.7704, 0.0912], ["O", 0.4914, 0.3883, 0.221], ["O", 0.7258, 0.9825, 0.5154], ["O", 0.8282, 0.1349, 0.7312], ["O", 0.9729, 0.679, 0.9242]]}, "run_times": ["r²SCAN and HSE06 on the channel's crystal in our DFT code (4 atoms): 11 s on 16 vCPUs (Intel Xeon).", "melt and quench of the insulator on the channel with PET-MAD, 10 runs (288 atoms): 805 to 1,889 s each on 16 vCPUs (AMD EPYC, Intel Xeon).", "r²SCAN relaxation of the stack in our DFT code, 10 runs (378 atoms): 375 to 656 s each on 16 vCPUs (AMD EPYC, Intel Xeon).", "melt, quench and vibrations of the glass with PET-MAD, on its energy's gradient, 6 runs (102 atoms): 3,658 to 3,861 s each on 4 vCPUs (AMD EPYC).", "r²SCAN relaxation of the glass in our DFT code, 6 runs (102 atoms): 208 to 464 s each on 16 vCPUs (AMD EPYC, Intel Xeon).", "levels of the glass in our DFT code, once with HSE06 and twice with dielectric-dependent PBE0, 6 runs (102 atoms): 257 to 1,268 s each on 16 vCPUs (AMD EPYC, Intel Xeon)."]}